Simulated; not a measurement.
{"formula": "Dy2CoSi2", "space_group": "C2/m", "property": "electric field gradients and quadrupole couplings", "method": {"name": "r²SCAN", "program": "our DFT code", "known_error": "In our tests on 74 crystals, none a known magnet or with a U, 83 quadrupole couplings lay typically 10% from the measured ones, but small ones can be far off, and in four salts with nearly degenerate d orbitals Fe's Mössbauer splittings were mostly 1.6 to 3 times too large."}, "notes": ["The gradients are for atoms at rest. Vzz is the tensor's principal value of largest size. A coupling is the size of eQVzz/h, for the isotope's tabulated quadrupole moment Q (Stone, IAEA, INDC(NDS)-0833, 2021). A site's number counts its element's sites in the structure's order.", "In our tests on five metals of lanthanides with 4f in the core, each relaxed in both codes, our DFT code's and VASP's gradients at atoms other than the lanthanide and Pt differed by up to a quarter, and small ones and their asymmetries by more.", "Any hyperfine field from the 4f moments of Dy is left out.", "The remaining notes are on the crystal's structure and ground state.", "Dy is calculated as trivalent, with its 4f electrons held in the core, so their moment and levels are left out. Its PAW file is pslibrary's, regenerated with an added f projector that was set by agreement with VASP.", "r²SCAN puts the magnetic metals Cr, Fe and Co too low in energy beside many of their compounds, so one that has been made can seem unstable, most of all where that element is among its competing phases.", "r²SCAN can give a metal moments that are too large, or that the real one lacks, and can choose the wrong order."], "caution": "Some of these results are doubtful; see the notes after them.", "values": {"sites": {"Dy1": {"Vzz_1e21_V_per_m2": null}, "Dy2": {"Vzz_1e21_V_per_m2": null}, "Co": {"Vzz_1e21_V_per_m2": -5.7, "asymmetry": 0.56, "isotope": "59Co", "quadrupole_coupling_size_MHz": 57.9, "highest_NQR_line_MHz": 12.0}, "Si1": {"Vzz_1e21_V_per_m2": 3.54, "asymmetry": 0.57}, "Si2": {"Vzz_1e21_V_per_m2": 3.15, "asymmetry": 0.48}}}, "structure": {"cell": {"a": 10.376, "b": 4.144, "c": 9.977, "beta": 119.26}, "sites": [["Dy", "4i", 0.0018, 0, 0.3285], ["Dy", "4i", 0.188, 0, 0.1023], ["Co", "4i", 0.2724, 0, 0.6262], ["Si", "4i", 0.3464, 0, 0.4347], ["Si", "4i", 0.4989, 0, 0.1262]], "relaxed_in": "r²SCAN", "starting_structure": "a measured one from the Crystallography Open Database"}, "ground_state": {"method": "r²SCAN", "program": "our DFT code", "energy_above_hull_meV_per_atom": 24, "magnetic_order_without_4f_moments": "antiferromagnetic"}, "notes_on_the_results": {"notes": ["In 10²¹ V/m², Vzz comes out as −3.15 (asymmetry 0.20) at Dy1 and −7.23 (asymmetry 0.48) at Dy2. That isn't given as a value, since the 4f electrons are frozen as a round shell, which leaves out their own gradient.", "By Löwdin's projections, Co's d orbitals hold 7.89 electrons, and dxy + dx²−y² − (dxz + dyz)/2 − dz² is −0.17, with z along the axis of Vzz. These counts move charge from anions to cations, so they compare only between sites with like neighbours, and to about 0.03 electron. A positive imbalance makes Vzz more positive, but uneven p orbitals, which aren't counted, often outweigh it.", "At Si1 and Si2, a coarser mesh of k-points may change the gradient by up to a quarter, or by 0.04 × 10²¹ V/m² where it is small.", "The gradients are those of the magnetic state, whose order, uneven filling of the orbitals or slight distortion can give a site a gradient or an asymmetry that the structure's symmetry forbids. Where it makes a site's atoms differ, the largest is given. Vzz runs from −5.70 to −5.01 at Co, from −3.15 to −2.92 at Dy1 and from −7.23 to −6.91 at Dy2. An NQR line leaves out the hyperfine field of that order, which would split it.", "The remaining notes are on the crystal's structure and ground state.", "In its magnetic order, a distortion shifts atoms by up to 0.01 Å, which is averaged out in the structure that is given."]}, "run_times": {"this_property": ["Our DFT code, r²SCAN single point with electric field gradients, 2 runs (40 atoms, spin-polarised): 3.0 min (84 k-points) and 5.2 min (144 k-points) on 16 vCPUs (AMD EPYC).", "Our DFT code, r²SCAN single point (40 atoms, 144 k-points, spin-polarised): 4.6 min on 16 vCPUs (AMD EPYC).", "Together these used 3.4 vCPU-hours."]}}